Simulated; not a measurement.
{"material": "amorphous Sr₀.₆Hf₀.₄O₁.₄ on SiGe", "family": "amorphous insulators on silicon, germanium and other cubic channels", "design": {"channel": "SiGe", "host": "Sr", "guest": "Hf", "share": 0.4, "nitrogen": 0}, "what": "one periodic stack of amorphous Sr₀.₆Hf₀.₄O₁.₄ and SiGe(001), with two interfaces", "formula": "Hf20Sr30Ge44O86Si44", "method": "A stack is periodic, with two abrupt interfaces on SiGe(001), and has no native oxide, interlayer, hydrogen or fixed charge. The insulator has just enough extra anions to take the electrons of the faces' cut bonds. The channel is an unstrained, ordered cell of eight atoms, and not a random alloy. The insulator was melted and quenched between the faces by the learned potential PET-MAD, with every mass set to 25 u, under restraints that keep the channel whole, its back bonds free of anions, the anions apart and the film unpolarised. Then r²SCAN relaxed it for up to about eight steps at one k-point, with the channel's inner planes held, and lined up the two sides by the potentials at their atoms. The insulator's edges are medians over 6 cells of the glass alone, which PET-MAD quenched and r²SCAN relaxed. They are from PBE0 with 1/ε∞ of exact exchange, in one snapshot of PET-MAD's zero-point and 300 K vibrations. The channel's edges are HSE06's at r²SCAN's lattice, with the valence edge raised as spin–orbit coupling raises r²SCAN's. The code is our DFT code, but for the channel's lattice and spin–orbit shift and the glass's ε∞, which are VASP's.", "check_against_measurements": {"summary": "This method failed its check, against internal photoemission from one group on 12 channels and photoemission from seven groups on silicon. Between channels, a change in the insulator's conduction edge over the channel's valence edge was 0.68 eV off (root mean square), where 0.5 was allowed and predicting no change gives 0.70. A change of insulator was 0.69 eV off for electrons, against 0.64, and 0.87 for holes, against 0.92. Without silica, both were about twice as far off as predicting no change. Against internal photoemission, the conduction edges of insulators other than silica lay 0.5 eV too low on silicon, on average, and 0.5 eV too high on germanium. Barriers for holes were 0.7 eV too high on average, and Al₂O₃'s and HfO₂'s on silicon 0.9 to 2.3 eV too high. Nine of the alloy channels weren't compared, SiGe among them. The channel's gap, which the barrier for electrons subtracts, is unchecked, as are the density, the permittivity and the bonds.", "properties": {}}, "caveats": ["The potential feels no long-range field, and it sets where the ions near the interface end up, and so the interface's dipole. Melting eight pairs again in r²SCAN moved their mean barriers by up to 0.7 eV, and the standard errors leave that out.", "A stack has a gap if r²SCAN gives it over 0.3 eV at its one k-point. The others are averaged in, and the mean is unsound if they are the majority.", "By our own rule, a cell is partly crystallised if its cations' strongest Bragg peak is over half a perfect crystal's. Glassy ones have 0.15 to 0.4 of it, and some lie between.", "The hybrid's gaps of these glasses can miss those of real films by about 2 eV either way. Silica's is 9.9 eV against a measured 8.9 (Afanas'ev and Stesmans, 2000)."], "this_stack": {"electron_barrier_ev": 1.523, "hole_barrier_ev": 3.167, "r2scan_gap_at_one_k_point_ev": 0.86}, "mean_of_all_stacks": {"electron_barrier_ev": 1.91, "hole_barrier_ev": 2.78, "percent_with_a_gap": 100.0}, "partly_crystallised": false, "strongest_bragg_peak_of_the_cations": 0.228, "mean_atom_of_the_channel_faces": {"bonds_to_insulator_anions": 2.0, "bonds_to_insulator_cations": 0.0, "bonds_along_the_face": 0.0, "share_with_under_four_bonds": 0.0}, "largest_force_left_ev_angstrom": 0.425, "quench_ps": 13.8, "structure_from_learned_potential": {"lattice_angstrom": [[11.106, 0.0, 0.0], [0.0, 11.106, 0.0], [0.0, 0.0, 34.26]], "sites_fractional": [["Si", 0.9932, 0.9794, 0.4098], ["Ge", 0.2692, 0.2618, 0.4072], ["Si", 0.0203, 0.5038, 0.408], ["Ge", 0.2304, 0.7184, 0.4108], ["Si", 0.5176, 0.0077, 0.4071], ["Ge", 0.7169, 0.236, 0.4092], ["Si", 0.4813, 0.4804, 0.4044], ["Ge", 0.7708, 0.77, 0.405], ["Si", 0.1245, 0.3726, 0.3657], ["Ge", 0.3819, 0.1191, 0.3661], ["Si", 0.1212, 0.8669, 0.3682], ["Ge", 0.3756, 0.6219, 0.3657], ["Si", 0.6149, 0.3709, 0.3637], ["Ge", 0.882, 0.1264, 0.3706], ["Si", 0.624, 0.8765, 0.3649], ["Ge", 0.8861, 0.6203, 0.3669], ["Si", 0.0013, 0.2481, 0.3262], ["Ge", 0.2454, 0.9969, 0.3267], ["Si", 0.003, 0.7481, 0.3249], ["Ge", 0.2463, 0.4996, 0.3244], ["Si", 0.499, 0.2457, 0.3234], ["Ge", 0.7511, 0.0053, 0.3259], ["Si", 0.5021, 0.7488, 0.3255], ["Ge", 0.7473, 0.5002, 0.3261], ["Si", 0.1223, 0.125, 0.2836], ["Ge", 0.3778, 0.375, 0.2836], ["Si", 0.1223, 0.625, 0.2836], ["Ge", 0.3778, 0.875, 0.2836], ["Si", 0.6223, 0.125, 0.2836], ["Ge", 0.8778, 0.375, 0.2836], ["Si", 0.6223, 0.625, 0.2836], ["Ge", 0.8778, 0.875, 0.2836], ["Si", 0.0027, 0.0, 0.2431], ["Ge", 0.2472, 0.25, 0.2431], ["Si", 0.0027, 0.5, 0.2431], ["Ge", 0.2472, 0.75, 0.2431], ["Si", 0.5027, 0.0, 0.2431], ["Ge", 0.7472, 0.25, 0.2431], ["Si", 0.5027, 0.5, 0.2431], ["Ge", 0.7472, 0.75, 0.2431], ["Si", 0.1223, 0.375, 0.2026], ["Ge", 0.3778, 0.125, 0.2026], ["Si", 0.1223, 0.875, 0.2026], ["Ge", 0.3778, 0.625, 0.2026], ["Si", 0.6223, 0.375, 0.2026], ["Ge", 0.8778, 0.125, 0.2026], ["Si", 0.6223, 0.875, 0.2026], ["Ge", 0.8778, 0.625, 0.2026], ["Si", 0.0027, 0.25, 0.1621], ["Ge", 0.2472, 0.0, 0.1621], ["Si", 0.0027, 0.75, 0.1621], ["Ge", 0.2472, 0.5, 0.1621], ["Si", 0.5027, 0.25, 0.1621], ["Ge", 0.7472, 0.0, 0.1621], ["Si", 0.5027, 0.75, 0.1621], ["Ge", 0.7472, 0.5, 0.1621], ["Si", 0.1223, 0.125, 0.1216], ["Ge", 0.3778, 0.375, 0.1216], ["Si", 0.1223, 0.625, 0.1216], ["Ge", 0.3778, 0.875, 0.1216], ["Si", 0.6223, 0.125, 0.1216], ["Ge", 0.8778, 0.375, 0.1216], ["Si", 0.6223, 0.625, 0.1216], ["Ge", 0.8778, 0.875, 0.1216], ["Si", 0.0056, 0.9992, 0.0804], ["Ge", 0.2496, 0.2486, 0.08], ["Si", 0.0034, 0.5017, 0.0802], ["Ge", 0.2535, 0.7449, 0.0801], ["Si", 0.505, 0.0006, 0.0826], ["Ge", 0.7543, 0.2433, 0.0816], ["Si", 0.5077, 0.4961, 0.0803], ["Ge", 0.7532, 0.7448, 0.0796], ["Si", 0.1255, 0.3773, 0.0402], ["Ge", 0.3934, 0.1319, 0.0415], ["Si", 0.1292, 0.8768, 0.0406], ["Ge", 0.3919, 0.6226, 0.0386], ["Si", 0.6288, 0.3646, 0.042], ["Ge", 0.8906, 0.129, 0.0389], ["Si", 0.6271, 0.8784, 0.043], ["Ge", 0.8847, 0.6247, 0.0364], ["Si", 0.9959, 0.2721, 0.9979], ["Ge", 0.2808, 0.9901, 0.003], ["Si", 0.0331, 0.7381, 0.9986], ["Ge", 0.2419, 0.5133, 0.9991], ["Si", 0.5302, 0.2334, 0.9984], ["Ge", 0.7354, 0.0204, 0.0019], ["Si", 0.4983, 0.7736, 0.0015], ["Ge", 0.7673, 0.4677, 0.0], ["O", 0.0607, 0.0764, 0.8072], ["O", 0.315, 0.2502, 0.6436], ["O", 0.9853, 0.9859, 0.6194], ["O", 0.9663, 0.2709, 0.7656], ["Hf", 0.0989, 0.2625, 0.8101], ["O", 0.1673, 0.8028, 0.5814], ["Sr", 0.1575, 0.5787, 0.6554], ["O", 0.7098, 0.5009, 0.9541], ["O", 0.2715, 0.4843, 0.9496], ["O", 0.1348, 0.6357, 0.9893], ["Hf", 0.0716, 0.3959, 0.7337], ["O", 0.8739, 0.9548, 0.7091], ["O", 0.1178, 0.6553, 0.8396], ["O", 0.2436, 0.214, 0.4557], ["Hf", 0.7691, 0.9902, 0.8994], ["Sr", 0.2325, 0.5438, 0.4982], ["Sr", 0.0577, 0.0684, 0.7339], ["O", 0.4419, 0.3983, 0.8801], ["Sr", 0.9182, 0.334, 0.908], ["O", 0.4577, 0.0558, 0.7784], ["O", 0.997, 0.7903, 0.9563], ["O", 0.7923, 0.9627, 0.9563], ["Hf", 0.4947, 0.562, 0.758], ["O", 0.0614, 0.4299, 0.6147], ["O", 0.1261, 0.9356, 0.8766], ["Hf", 0.3403, 0.768, 0.5865], ["O", 0.6302, 0.6045, 0.7927], ["Hf", 0.9842, 0.5222, 0.8404], ["O", 0.3869, 0.9699, 0.8556], ["O", 0.7062, 0.3036, 0.4551], ["O", 0.6603, 0.6231, 0.8751], ["O", 0.3266, 0.6993, 0.6401], ["Hf", 0.9454, 0.7689, 0.7104], ["O", 0.1167, 0.1477, 0.5556], ["O", 0.6753, 0.2506, 0.6468], ["O", 0.3523, 0.7243, 0.8926], ["O", 0.5419, 0.545, 0.4409], ["Sr", 0.5288, 0.4052, 0.6569], ["O", 0.5019, 0.3815, 0.7795], ["O", 0.9483, 0.4351, 0.4414], ["O", 0.7948, 0.4068, 0.5685], ["Hf", 0.2186, 0.0155, 0.8372], ["Sr", 0.8244, 0.1694, 0.8101], ["O", 0.4652, 0.8998, 0.6071], ["O", 0.6395, 0.8773, 0.5275], ["Sr", 0.15, 0.6532, 0.9127], ["O", 0.0546, 0.4426, 0.5251], ["O", 0.9159, 0.8925, 0.5524], ["O", 0.0649, 0.8257, 0.7465], ["O", 0.5958, 0.5343, 0.7113], ["Hf", 0.5443, 0.2056, 0.7619], ["Sr", 0.0004, 0.8323, 0.8237], ["Hf", 0.3636, 0.7577, 0.8373], ["O", 0.3856, 0.8661, 0.9919], ["O", 0.7076, 0.9348, 0.7988], ["O", 0.3718, 0.6055, 0.8066], ["O", 0.3857, 0.8618, 0.5346], ["Sr", 0.2704, 0.9795, 0.4829], ["Sr", 0.2993, 0.2801, 0.9194], ["O", 0.6032, 0.0164, 0.8856], ["O", 0.9993, 0.7514, 0.6556], ["O", 0.5601, 0.6003, 0.6069], ["O", 0.9271, 0.6525, 0.5808], ["Sr", 0.189, 0.65, 0.7662], ["Sr", 0.5098, 0.748, 0.4781], ["Hf", 0.4993, 0.5087, 0.5574], ["Hf", 0.9564, 0.0742, 0.5616], ["Hf", 0.7154, 0.9374, 0.7384], ["O", 0.5365, 0.347, 0.5853], ["O", 0.0927, 0.4573, 0.7899], ["O", 0.0853, 0.2568, 0.6947], ["Hf", 0.5181, 0.9757, 0.5535], ["O", 0.7798, 0.7556, 0.734], ["O", 0.464, 0.241, 0.7101], ["O", 0.281, 0.747, 0.4585], ["O", 0.0542, 0.2214, 0.9581], ["O", 0.5595, 0.7423, 0.9604], ["Hf", 0.7005, 0.2605, 0.5906], ["O", 0.8667, 0.6524, 0.8145], ["O", 0.3515, 0.616, 0.5556], ["O", 0.2618, 0.0707, 0.7054], ["O", 0.8731, 0.1193, 0.884], ["O", 0.6278, 0.0892, 0.5884], ["O", 0.2513, 0.8608, 0.8026], ["Hf", 0.0047, 0.8154, 0.5987], ["Sr", 0.5196, 0.7201, 0.6685], ["Sr", 0.7927, 0.5408, 0.7523], ["O", 0.2609, 0.0343, 0.9537], ["O", 0.9955, 0.5716, 0.72], ["O", 0.8768, 0.1233, 0.5142], ["Sr", 0.814, 0.932, 0.4887], ["O", 0.6101, 0.1818, 0.8199], ["Sr", 0.4343, 0.9098, 0.9222], ["O", 0.1247, 0.595, 0.4259], ["O", 0.0507, 0.0249, 0.4498], ["O", 0.6255, 0.1282, 0.9832], ["O", 0.7289, 0.7362, 0.4533], ["Sr", 0.6263, 0.415, 0.8435], ["O", 0.8098, 0.8391, 0.8717], ["O", 0.5338, 0.8122, 0.8282], ["O", 0.6151, 0.5851, 0.5228], ["O", 0.8798, 0.8879, 0.4198], ["O", 0.463, 0.303, 0.9648], ["O", 0.6981, 0.1263, 0.7444], ["O", 0.4016, 0.6944, 0.7326], ["Sr", 0.8007, 0.6812, 0.9283], ["Sr", 0.7445, 0.5117, 0.4686], ["Sr", 0.4893, 0.0847, 0.6515], ["O", 0.3936, 0.4032, 0.5208], ["Sr", 0.3215, 0.2513, 0.5638], ["O", 0.9563, 0.5535, 0.8968], ["Hf", 0.7027, 0.7242, 0.8323], ["O", 0.4542, 0.9465, 0.4438], ["O", 0.0888, 0.3674, 0.8596], ["O", 0.874, 0.1879, 0.5989], ["Sr", 0.4943, 0.5377, 0.9296], ["Sr", 0.089, 0.2213, 0.6269], ["O", 0.8868, 0.3627, 0.9837], ["O", 0.5814, 0.9277, 0.7007], ["Sr", 0.0493, 0.0063, 0.9371], ["O", 0.2432, 0.1922, 0.8446], ["Hf", 0.5491, 0.0058, 0.8281], ["Hf", 0.9593, 0.4768, 0.5713], ["Sr", 0.8027, 0.0603, 0.6502], ["Sr", 0.7155, 0.7095, 0.5681], ["Sr", 0.3611, 0.9091, 0.7374], ["Hf", 0.281, 0.2471, 0.7018], ["O", 0.8483, 0.3867, 0.8359], ["O", 0.6117, 0.1119, 0.4231], ["O", 0.4326, 0.1093, 0.526], ["O", 0.2107, 0.2672, 0.7638], ["Sr", 0.0207, 0.2516, 0.4807], ["O", 0.2332, 0.4443, 0.711], ["Sr", 0.3227, 0.4036, 0.8262], ["Sr", 0.4862, 0.2585, 0.4759], ["O", 0.384, 0.3783, 0.4207]]}, "structure_after_r2scan": {"lattice_angstrom": [[11.106, 0.0, 0.0], [0.0, 11.106, 0.0], [0.0, 0.0, 34.26]], "sites_fractional": [["Si", 0.9873, 0.9814, 0.4077], ["Ge", 0.2638, 0.2689, 0.4045], ["Si", 0.014, 0.5057, 0.4054], ["Ge", 0.2235, 0.7196, 0.4086], ["Si", 0.5133, 0.0104, 0.4048], ["Ge", 0.7107, 0.2379, 0.4077], ["Si", 0.4796, 0.4834, 0.4017], ["Ge", 0.7664, 0.7716, 0.4041], ["Si", 0.1203, 0.3754, 0.3639], ["Ge", 0.378, 0.124, 0.3648], ["Si", 0.1179, 0.8688, 0.3671], ["Ge", 0.3723, 0.6258, 0.3645], ["Si", 0.6131, 0.3716, 0.3621], ["Ge", 0.8785, 0.1306, 0.3702], ["Si", 0.6209, 0.8764, 0.3641], ["Ge", 0.8806, 0.6237, 0.3659], ["Si", 0.9998, 0.2482, 0.3251], ["Ge", 0.2448, 0.9965, 0.3258], ["Si", 0.0014, 0.7484, 0.3241], ["Ge", 0.246, 0.4998, 0.3235], ["Si", 0.4981, 0.2462, 0.3224], ["Ge", 0.7501, 0.0048, 0.3256], ["Si", 0.5009, 0.7493, 0.3245], ["Ge", 0.7466, 0.4994, 0.325], ["Si", 0.1223, 0.125, 0.2836], ["Ge", 0.3778, 0.375, 0.2836], ["Si", 0.1223, 0.625, 0.2836], ["Ge", 0.3778, 0.875, 0.2836], ["Si", 0.6223, 0.125, 0.2836], ["Ge", 0.8778, 0.375, 0.2836], ["Si", 0.6223, 0.625, 0.2836], ["Ge", 0.8778, 0.875, 0.2836], ["Si", 0.0027, 0.0, 0.2431], ["Ge", 0.2472, 0.25, 0.2431], ["Si", 0.0027, 0.5, 0.2431], ["Ge", 0.2472, 0.75, 0.2431], ["Si", 0.5027, 0.0, 0.2431], ["Ge", 0.7472, 0.25, 0.2431], ["Si", 0.5027, 0.5, 0.2431], ["Ge", 0.7472, 0.75, 0.2431], ["Si", 0.1223, 0.375, 0.2026], ["Ge", 0.3778, 0.125, 0.2026], ["Si", 0.1223, 0.875, 0.2026], ["Ge", 0.3778, 0.625, 0.2026], ["Si", 0.6223, 0.375, 0.2026], ["Ge", 0.8778, 0.125, 0.2026], ["Si", 0.6223, 0.875, 0.2026], ["Ge", 0.8778, 0.625, 0.2026], ["Si", 0.0027, 0.25, 0.1621], ["Ge", 0.2472, 0.0, 0.1621], ["Si", 0.0027, 0.75, 0.1621], ["Ge", 0.2472, 0.5, 0.1621], ["Si", 0.5027, 0.25, 0.1621], ["Ge", 0.7472, 0.0, 0.1621], ["Si", 0.5027, 0.75, 0.1621], ["Ge", 0.7472, 0.5, 0.1621], ["Si", 0.1223, 0.125, 0.1216], ["Ge", 0.3778, 0.375, 0.1216], ["Si", 0.1223, 0.625, 0.1216], ["Ge", 0.3778, 0.875, 0.1216], ["Si", 0.6223, 0.125, 0.1216], ["Ge", 0.8778, 0.375, 0.1216], ["Si", 0.6223, 0.625, 0.1216], ["Ge", 0.8778, 0.875, 0.1216], ["Si", 0.0034, 0.9996, 0.0802], ["Ge", 0.2476, 0.2494, 0.0803], ["Si", 0.0003, 0.5017, 0.0803], ["Ge", 0.2513, 0.7459, 0.0797], ["Si", 0.5031, 0.0008, 0.0822], ["Ge", 0.7538, 0.2435, 0.0821], ["Si", 0.5051, 0.4976, 0.0806], ["Ge", 0.75, 0.7473, 0.0798], ["Si", 0.1189, 0.3738, 0.04], ["Ge", 0.3874, 0.1302, 0.0412], ["Si", 0.1221, 0.8744, 0.0398], ["Ge", 0.387, 0.6212, 0.0377], ["Si", 0.6259, 0.3643, 0.0434], ["Ge", 0.8858, 0.127, 0.038], ["Si", 0.6225, 0.8767, 0.0417], ["Ge", 0.8776, 0.6237, 0.0366], ["Si", 0.9877, 0.2713, 0.9966], ["Ge", 0.2739, 0.9869, 0.0031], ["Si", 0.0229, 0.734, 0.9983], ["Ge", 0.2308, 0.5123, 0.9998], ["Si", 0.5269, 0.2349, 0.9999], ["Ge", 0.7285, 0.0209, 0.0011], ["Si", 0.4915, 0.7728, 0.0002], ["Ge", 0.7611, 0.4653, 0.0006], ["O", 0.0245, 0.0719, 0.8032], ["O", 0.2899, 0.2472, 0.6406], ["O", 0.9653, 0.0038, 0.6172], ["O", 0.9264, 0.2603, 0.7591], ["Hf", 0.0627, 0.2585, 0.8032], ["O", 0.1574, 0.7987, 0.5887], ["Sr", 0.1332, 0.6019, 0.652], ["O", 0.6956, 0.4963, 0.9556], ["O", 0.2542, 0.4745, 0.9504], ["O", 0.1282, 0.636, 0.988], ["Hf", 0.0295, 0.3869, 0.726], ["O", 0.8347, 0.9503, 0.7082], ["O", 0.0833, 0.6445, 0.8369], ["O", 0.2341, 0.2224, 0.4525], ["Hf", 0.7403, 0.9877, 0.8978], ["Sr", 0.2075, 0.5531, 0.4977], ["Sr", 0.0265, 0.051, 0.7317], ["O", 0.4128, 0.386, 0.8831], ["Sr", 0.8926, 0.3243, 0.9062], ["O", 0.4177, 0.0439, 0.7776], ["O", 0.9802, 0.78, 0.9556], ["O", 0.7826, 0.9682, 0.954], ["Hf", 0.4563, 0.5501, 0.76], ["O", 0.0291, 0.4565, 0.6129], ["O", 0.0891, 0.9449, 0.8746], ["Hf", 0.3398, 0.7634, 0.589], ["O", 0.594, 0.5957, 0.7932], ["Hf", 0.9462, 0.5147, 0.8369], ["O", 0.3505, 0.963, 0.854], ["O", 0.696, 0.3084, 0.453], ["O", 0.6319, 0.6113, 0.8756], ["O", 0.3146, 0.7129, 0.6447], ["Hf", 0.9037, 0.7607, 0.7072], ["O", 0.0937, 0.1695, 0.5524], ["O", 0.6478, 0.2522, 0.6477], ["O", 0.3102, 0.7202, 0.8911], ["O", 0.5421, 0.5485, 0.4378], ["Sr", 0.4808, 0.3894, 0.6606], ["O", 0.4562, 0.3717, 0.7807], ["O", 0.9427, 0.4366, 0.439], ["O", 0.7623, 0.4276, 0.5692], ["Hf", 0.1846, 0.0142, 0.8337], ["Sr", 0.7883, 0.165, 0.8057], ["O", 0.4499, 0.9149, 0.6037], ["O", 0.6271, 0.8964, 0.5239], ["Sr", 0.1196, 0.6328, 0.9122], ["O", 0.0182, 0.4632, 0.5229], ["O", 0.9193, 0.9099, 0.5475], ["O", 0.0208, 0.8143, 0.745], ["O", 0.5576, 0.5191, 0.7128], ["Hf", 0.5007, 0.1955, 0.7621], ["Sr", 0.9659, 0.8284, 0.8227], ["Hf", 0.3247, 0.7547, 0.8363], ["O", 0.3792, 0.8655, 0.9906], ["O", 0.6685, 0.9255, 0.7958], ["O", 0.3349, 0.5993, 0.8074], ["O", 0.3733, 0.8532, 0.5332], ["Sr", 0.2567, 0.9778, 0.479], ["Sr", 0.2865, 0.2648, 0.9282], ["O", 0.5725, 0.0061, 0.8843], ["O", 0.9665, 0.7642, 0.6538], ["O", 0.5145, 0.6519, 0.5991], ["O", 0.9005, 0.6761, 0.5779], ["Sr", 0.1494, 0.6421, 0.7651], ["Sr", 0.5019, 0.7517, 0.4738], ["Hf", 0.4738, 0.5216, 0.5552], ["Hf", 0.9361, 0.0901, 0.5598], ["Hf", 0.6753, 0.93, 0.7359], ["O", 0.5118, 0.3756, 0.5897], ["O", 0.047, 0.45, 0.7832], ["O", 0.0315, 0.2404, 0.6875], ["Hf", 0.4939, 0.9816, 0.549], ["O", 0.7309, 0.747, 0.7262], ["O", 0.4209, 0.2323, 0.7099], ["O", 0.2712, 0.7491, 0.4565], ["O", 0.0425, 0.2191, 0.9561], ["O", 0.5471, 0.7385, 0.9581], ["Hf", 0.6727, 0.2751, 0.5914], ["O", 0.8306, 0.6498, 0.8119], ["O", 0.3151, 0.6094, 0.5572], ["O", 0.2235, 0.0588, 0.7022], ["O", 0.8304, 0.1206, 0.8782], ["O", 0.5804, 0.1224, 0.5808], ["O", 0.2117, 0.856, 0.8008], ["Hf", 0.9904, 0.8328, 0.5971], ["Sr", 0.5066, 0.7099, 0.6726], ["Sr", 0.7558, 0.5328, 0.7517], ["O", 0.249, 0.0322, 0.9538], ["O", 0.9524, 0.5666, 0.715], ["O", 0.8605, 0.1361, 0.5114], ["Sr", 0.8047, 0.9446, 0.4856], ["O", 0.5733, 0.172, 0.8182], ["Sr", 0.4073, 0.896, 0.92], ["O", 0.1195, 0.596, 0.4233], ["O", 0.0436, 0.0268, 0.4481], ["O", 0.6217, 0.1321, 0.983], ["O", 0.7251, 0.7386, 0.4525], ["Sr", 0.5898, 0.4038, 0.843], ["O", 0.7765, 0.8343, 0.8703], ["O", 0.4989, 0.8024, 0.8297], ["O", 0.5922, 0.5965, 0.5206], ["O", 0.8744, 0.8902, 0.4177], ["O", 0.4601, 0.3069, 0.9663], ["O", 0.6531, 0.1209, 0.7413], ["O", 0.3623, 0.6789, 0.7334], ["Sr", 0.7759, 0.6769, 0.9283], ["Sr", 0.7387, 0.5144, 0.4694], ["Sr", 0.4754, 0.0778, 0.6493], ["O", 0.382, 0.4072, 0.5186], ["Sr", 0.3189, 0.2505, 0.5619], ["O", 0.9221, 0.5424, 0.8937], ["Hf", 0.6676, 0.7148, 0.833], ["O", 0.4446, 0.9491, 0.4405], ["O", 0.0511, 0.3608, 0.8538], ["O", 0.845, 0.2047, 0.5964], ["Sr", 0.4784, 0.5228, 0.933], ["Sr", 0.0733, 0.2533, 0.6193], ["O", 0.8799, 0.363, 0.9822], ["O", 0.5345, 0.9176, 0.7013], ["Sr", 0.0337, 0.9971, 0.9393], ["O", 0.212, 0.1911, 0.8341], ["Hf", 0.5142, 0.9961, 0.8271], ["Hf", 0.9264, 0.5003, 0.5696], ["Sr", 0.8231, 0.1186, 0.6604], ["Sr", 0.6897, 0.73, 0.5645], ["Sr", 0.3262, 0.8968, 0.7329], ["Hf", 0.242, 0.2331, 0.698], ["O", 0.8095, 0.3849, 0.8293], ["O", 0.6117, 0.1093, 0.4216], ["O", 0.4022, 0.1064, 0.5192], ["O", 0.1664, 0.2617, 0.755], ["Sr", 0.013, 0.2582, 0.4798], ["O", 0.1866, 0.4304, 0.7011], ["Sr", 0.2799, 0.4054, 0.8336], ["Sr", 0.4734, 0.262, 0.4729], ["O", 0.3805, 0.3829, 0.4177]]}, "definitions": "The barrier for holes is the channel's valence edge less the insulator's, and that for electrons is the insulator's conduction edge less the channel's. By our own rule, the glass's valence edge passes over one filled level for every 20 anions, which in oxides usually puts it 0.2 to 0.7 eV under the highest, and with nitrogen can put it further. Its conduction edge passes over up to as many empty levels that are spread over fewer than ten atoms.", "run_times": ["r²SCAN and HSE06 on the channel's crystal in our DFT code (8 atoms): 40 s on 16 vCPUs (AMD EPYC).", "melt, quench and vibrations of the glass with PET-MAD, 6 runs (101 atoms): 1,459 to 1,551 s each on 4 vCPUs (AMD EPYC).", "r²SCAN relaxation of the glass in our DFT code, 6 runs (101 atoms): 190 to 636 s each on 16 vCPUs (AMD EPYC, Intel Xeon).", "levels of the glass in our DFT code, once with HSE06 and twice with dielectric-dependent PBE0, 6 runs (101 atoms): 449 to 887 s each on 16 vCPUs (AMD EPYC, Intel Xeon).", "melt and quench of the insulator on the channel with PET-MAD, 10 runs (224 atoms): 531 to 1,020 s each on 16 vCPUs (AMD EPYC, Intel Xeon).", "r²SCAN relaxation of the stack in our DFT code, 10 runs (224 atoms): 263 to 1,300 s each on 16 vCPUs (AMD EPYC, Intel Xeon)."]}